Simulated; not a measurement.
{"formula": "CdBeS2", "space_group": "Pna2_1", "property": "point defect", "of": {"defect": "interstitial Be"}, "method": {"name": "DD-RSH-CAM supercell at one k-point, with the atoms held where r²SCAN left them after a search in PBEsol, and corrected for its size", "program": "VASP 6.6.1, with our DFT code for the band gap and the permittivities, and pydefect 0.10.1 for the correction"}, "notes": ["Charges from +2 to −4 were calculated, in a supercell of 64 atoms whose images lie 11.8 Å apart. There, at one mean-value k-point, away from Γ, VASP relaxed 15 defect structures with PBEsol, and then, with r²SCAN, the best at each charge that the defect held. A relaxation stops, often at its first step in the second functional, once it is predicted to gain under 4 meV more in the first or 8 meV in the second, and that gain is counted. One that runs out of steps may have up to 50 meV left. The size correction (after Kumagai and Oba) uses a static permittivity of 8.5 to 9.1 by axis.", "Each charge's spin was chosen at a k-point that splits degenerate levels, and in PBEsol unless another came close there, so a higher one may be the true one. Only its likeliest places were calculated, so a lower one may have been missed. Only the nearest neighbours are listed, so longer bonds may be left out.", "The remaining notes are on the crystal's structure and ground state.", "The gap in r²SCAN is typically 20 to 30% too narrow, by our tests."], "caution": "Some of these results are doubtful; see the notes after them.", "structure": {"cell": {"a": 6.443, "b": 7.657, "c": 6.196}, "sites": [["Cd", "4a", 0.0892, 0.1223, 0], ["Be", "4a", 0.0707, 0.6257, 0.0008], ["S", "4a", 0.0502, 0.596, 0.6592], ["S", "4a", 0.1111, 0.1543, 0.5927]], "relaxed_in": "r²SCAN", "starting_structure": "a calculated one from the Alexandria database"}, "values": {"host_band_gap_eV": 4.15, "stable_charges": [2, 1, 0, -1, -2], "transition_levels": [{"charges": "+2/+1", "above_valence_band_eV": 2.74, "below_conduction_band_eV": 1.41}, {"charges": "+1/0", "above_valence_band_eV": 3.26, "below_conduction_band_eV": 0.89}, {"charges": "0/-1", "above_valence_band_eV": 3.68, "below_conduction_band_eV": 0.47}, {"charges": "-1/-2", "above_valence_band_eV": 3.99, "below_conduction_band_eV": 0.16}]}, "ground_state": {"method": "r²SCAN", "program": "our DFT code", "energy_above_hull_meV_per_atom": 31, "magnetic_order": "none"}, "notes_on_the_results": {"notes": ["VASP then ran DD-RSH-CAM on five of the defect's structures and on the perfect cell, with the atoms held. Those are the states that were stable in r²SCAN or might become so, and the hybrid hasn't tested any other charge. The valence-band top is the perfect cell's highest level, moved by r²SCAN's step from its k-point to the true top, and the gap of 4.1 eV is DD-RSH-CAM's by our DFT code. DD-RSH-CAM's share of exact exchange falls from 100% at short range to 19% at long range, which is the inverse of the crystal's electronic permittivity, and is half way between at 0.4 Å.", "As the Fermi level rises through the gap, the defect's charge goes from +2 to +1, then 0, then −1, then −2. (+2/+1) lies 2.74 eV above the valence-band top and 1.41 eV below the conduction-band bottom. (+1/0) lies 3.26 eV above the valence-band top and 0.89 eV below the conduction-band bottom. (0/−1) lies 3.68 eV above the valence-band top and 0.47 eV below the conduction-band bottom. (−1/−2) lies 3.99 eV above the valence-band top and 0.16 eV below the conduction-band bottom.", "Counting from the valence-band top, the study from r²SCAN's energies, in HSE06's gap of 3.6 eV, has (+2/+1) at 2.33 eV; (+1/0) at 2.90 eV; (0/−1) at 3.26 eV. That puts (+2/+1) 1.27 eV, (+1/0) 0.70 eV and (0/−1) 0.34 eV below HSE06's conduction-band bottom.", "At a charge of +2, it has 3 S at 2.01 Å and 1 Be at 2.40 Å. At a charge of +1, with one unpaired electron and 71% of the atoms' spin on one Cd, one Be and one S, it has 3 S at 2.09 Å, 1 Cd at 2.37 Å and 1 Be at 2.53 Å. At a charge of 0, it has 2 S at 1.95 to 2.07 Å, 1 Cd at 2.27 Å and 1 Be at 2.34 Å, and one S atom has moved 0.8 Å away from it. At a charge of −1, with one unpaired electron and 65% of the atoms' spin on one Be and two Cd, it has 2 S at 1.97 to 2.12 Å, 2 Cd at 2.32 to 2.35 Å and 1 Be at 2.32 Å, and one S atom has moved 1.1 Å away from it. At a charge of −2, it has 2 S at 2.02 to 2.18 Å, 1 Be at 2.30 Å and 2 Cd at 2.32 to 2.35 Å, and one S atom has moved 1.1 Å away from it.", "That near the conduction-band bottom, and at so high a charge, (−1/−2) may not lie in the gap at all, given the error of the correction for the cell's size. At a charge of −1 or −2 the defect has more electrons than its kind usually holds. The extra electrons may be trapped on the host's atoms beside it, and no run shows whether they would be lower if trapped far away."], "on_the_method": {"known_error": "This sort of defect wasn't checked systematically, but donors' levels deeper than 0.1 eV were 0.4 eV from measured ones on average, and anion vacancies' 0.2 eV."}}, "run_times": {"this_property": ["Our DFT code, r²SCAN DFPT permittivity and Born charges with their ground state (16 atoms, 36 k-points, further k-points of its own for the field's response): 21 s on 16 vCPUs (AMD EPYC).", "Our DFT code, RPA@r²SCAN dielectric matrix at one q-point with its ground state (16 atoms, 2 k-points, 1,275 empty bands, 150 eV screening cutoff): 27 s on 16 vCPUs (AMD EPYC).", "Our DFT code, DD-RSH-CAM single point (16 atoms, 3×3×3 k-mesh): 47 s on 16 vCPUs (AMD EPYC).", "Our DFT code, r²SCAN single point (16 atoms, 36 k-points): 12 s on 4 vCPUs (AMD EPYC).", "Our DFT code, HSE06 single point (16 atoms, 3×3×3 k-mesh): 41 s on 16 vCPUs (AMD EPYC).", "Our DFT code, r²SCAN single point with band energies (16 atoms, 64 k-points, bands at 4 k-points): 17 s on 4 vCPUs (AMD EPYC).", "Our DFT code, r²SCAN DFPT Γ-point phonons, permittivity and Born charges with their ground state (16 atoms, 36 k-points, further k-points of its own for the field's response): 2.8 min on 4 vCPUs (Intel Xeon 6975P-C).", "pydefect, finite-size charge corrections, 23 runs: 2 to 3 s each on 4 vCPUs, summing to 50 s.", "Its runs, timed or not, include those on the perfect crystal, and the semilocal search for the defect's structures."]}}